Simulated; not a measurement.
{"formula": "NaHSO4·H2O", "space_group": "Cc", "property": "lattice thermal conductivity", "of": {"temperature_K": 300}, "method": {"name": "the phonons' Boltzmann equation with three-phonon, four-phonon and isotope scattering, and wave-like tunnelling between branches, on forces from r²SCAN", "program": "The DFT code, phono3py 4.13 and FourPhonon 1.3, with our own scripts for the force constants", "known_error": "In our tests near 300 K, some in PBEsol, crystals that were too anharmonic for this method or had imaginary modes came out at 0.3 to 4 times the measured value."}, "notes": ["An element's sites are numbered in the order in which the structure lists them.", "Wavevectors q are in the reciprocal axes of the conventional cell.", "The remaining notes are on the crystal's structure and ground state.", "The gap in r²SCAN is typically 20 to 30% too narrow, by our tests."], "caution": "Some of these results are doubtful; see the notes after them.", "structure": {"cell": {"a": 7.78, "b": 7.724, "c": 7.972, "beta": 117.27}, "sites": [["Na", "4a", 0, 0.0269, 0], ["H", "4a", 0.0531, 0.2599, 0.2955], ["H", "4a", 0.342, 0.3016, 0.7125], ["H", "4a", 0.3827, 0.0402, 0.4963], ["S", "4a", 0.0174, 0.3818, 0.7487], ["O", "4a", 0.0895, 0.2417, 0.6767], ["O", "4a", 0.1592, 0.4815, 0.3383], ["O", "4a", 0.3399, 0.0321, 0.0749], ["O", "4a", 0.4291, 0.1797, 0.3651], ["O", "4a", 0.4729, 0.3433, 0.7513]], "relaxed_in": "r²SCAN", "starting_structure": "a measured one from the Crystallography Open Database"}, "values": {"conductivity_W_per_m_K": null}, "ground_state": {"method": "r²SCAN", "program": "dft", "energy_above_hull_meV_per_atom": 0, "magnetic_order": "none"}, "notes_on_the_results": {"notes": ["The conductivity isn't settled, since the calculation gives its phonons a mean width of 15.0% of their frequencies, counting none as over 100%, which is too wide for the method, whose limit is 8%. That width may be the method's error, since the crystal has stiff bonds, with phonons up to 3626 cm⁻¹, and where such bonds swing, as in a molecular ion, this method can overstate four-phonon scattering. Without four-phonon scattering, whose calculated rates are unsure once they are so high, the mean width would be 3.0%. The fitted force constants give no imaginary phonon.", "The solution itself came to 1.42 W/(m K), as a mean over directions. That and the figures below may be far off, and count as no values. In our tests, crystals that were too anharmonic mostly came out at 0.4 to 0.9 times their measured conductivities, but CuI at 4 times. The force constants were fitted to the forces in 142 randomly displaced supercells, with Born charges found by perturbation theory with r²SCAN.", "By direction, the solution came to 1.67 W/(m K) along a, 1.42 along b and 1.15 along c, and its principal values are 1.13, 1.42 and 1.71. The lowest lies 12° from c.", "The heat capacity is 2.20 MJ/(m³ K). In displacements as large as classical thermal motion's, the cubic forces are 16% of the harmonic ones. The strongest bonds set that figure, which says little of a loosely held atom. Over all the modes, most of which carry little heat, the phonons' widths are on average 15.0% of their frequencies, and would be 3.0% without four-phonon scattering. Four-phonon collisions make 34% of the scattering of those that carry the heat.", "Half of the heat is carried by phonons below 42 cm⁻¹, and nine tenths below 105, in a spectrum that reaches 3626 and whose widest gap runs from 1675 to 2997. Half is carried by free paths of over 8.9 nm, in modes that hold 0.57% of the heat capacity. Half is carried by phonons that are faster than 2.4 km/s, and half by those that live longer than 3.1 ps. These medians follow whichever modes still carry the heat, so more scattering can raise them.", "By frequency, in steps of 20 cm⁻¹ from zero, the shares of the heat are 4, 37, 40, 7, 2, 2, 1, 2 and 1%, with 5% above 180. By branch, counted from the lowest at each wavevector, the first 6 carry 37, 30, 18, 2, 1 and 1%, and the other 54 together 11%.", "These are the 8 modes with the largest shares of the heat on this mesh of 250 wavevectors, each with its number of equivalent wavevectors, its frequency, speed and lifetime, and their joint share: branch 2 at q = (0, 0, 1/5), ×2, 23 cm⁻¹, 3.5 km/s, 8.1 ps, 4.8%; branch 3 at q = (0, 0, 1/5), ×2, 41 cm⁻¹, 4.3 km/s, 4.5 ps, 4.0%; branch 3 at q = (1/5, 0, −1/5), ×2, 43 cm⁻¹, 4.0 km/s, 5.0 ps, 3.9%; branch 1 at q = (1/5, 0, 0), ×2, 16 cm⁻¹, 1.9 km/s, 20 ps, 3.7%; branch 1 at q = (0, 1/5, 0), ×2, 22 cm⁻¹, 2.4 km/s, 12 ps, 3.4%; branch 3 at q = (0, 1/5, 0), ×2, 43 cm⁻¹, 4.7 km/s, 3.2 ps, 3.4%; branch 1 at q = (0, 1/5, 1/5), ×4, 28 cm⁻¹, 2.5 km/s, 6.0 ps, 3.2%; branch 1 at q = (1/5, 1/5, 0), ×4, 29 cm⁻¹, 2.5 km/s, 5.6 ps, 2.9%. The modes nearest Γ also stand for the longer waves that the mesh misses, so their shares, and those of the lowest frequencies, depend on the mesh. The four-phonon rates are sampled at random, so the lifetime and share of a mode that is scattered mostly that way can be far off.", "It would be 36% higher without four-phonon scattering, the same with one isotope of each element, and the same by relaxation times. Tunnelling between modes gives 59% of it, or 0.83 W/(m K), which is left out of the shares of the heat above. Our own correction for the longest sound waves, which phono3py's mesh samples poorly, gives 9% of the conductivity. In grains of 100 nm, whose walls scatter every phonon, it is 1.35 W/(m K), or 95% as much. That includes 0.83 W/(m K) of tunnelling, which was calculated again with the walls' scattering added to the modes' widths. Of the heat in those grains, tunnelling aside, half is carried below 43 cm⁻¹ and nine tenths below 121, and the lowest three branches carry 84%. With tunnelling, the conductivity within such a grain is 1.60 W/(m K) along a, 1.35 along b and 1.09 along c. Tunnelling isn't calculated again for the mean values without four-phonon scattering and with one isotope of each element, but is held at 0.83 W/(m K).", "By the fitted force constants, the lowest optical mode at Γ is 62 cm⁻¹, with 78% of its kinetic energy on O (36% on O4 and 29% on O2) and 17% on S; and the lowest mode of the waves that double the cell, at q = (0, 0, 1/2), is 50 cm⁻¹, with 64% of its kinetic energy on O (19% on O4 and 14% on O2), 21% on S and 13% on Na. A mode can be low because its atoms are heavy, so these shares needn't show which atom is held most loosely.", "At 300 K its phonons are strongly damped. Heat then also shifts their frequencies, which is left out, and can change the value by a third or more. The widths and the four-phonon share may be too high, and the conductivity too low, since the crystal has stiff bonds, with phonons up to 3626 cm⁻¹, and where such bonds swing, as in a molecular ion, this method can overstate four-phonon scattering. Hydrogen's zero-point motion is large, and its effect on the force constants is left out. In our test, r²SCAN gave LiH 1.5 times its measured conductivity, and NaH 3 times a pressed pellet's.", "A separate calculation of its harmonic spectrum, by frozen waves, found no imaginary mode at its own wavevectors."]}, "run_times": {"this_property": ["Drawing of randomly displaced supercells: 5 s on 4 vCPUs (AMD EPYC).", "r²SCAN single point, 128 runs: from 5 s (100 atoms, 6 k-points) to 16 s (100 atoms, 2×2×2 k-mesh) on 16 vCPUs (AMD EPYC), summing to 20 min.", "r²SCAN single point, 18 runs (60 atoms): from 9 s (4 k-points) to 17 s (6 k-points) on 4 vCPUs (AMD EPYC), summing to 3.8 min.", "r²SCAN DFPT permittivity and Born charges with their ground state (20 atoms, 45 k-points, further k-points of its own for the field's response): 15 s on 16 vCPUs (AMD EPYC).", "phono3py and FourPhonon, phonon Boltzmann transport with three-phonon scattering and randomly sampled four-phonon processes, after a fit of force constants to given forces (20 atoms, 250 three-phonon q-points): 12 min on 16 vCPUs (AMD EPYC).", "Together these used 8.9 vCPU-hours."]}}